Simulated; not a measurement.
{"formula": "Tl2Ba2Ca3Cu4O12", "space_group": "I4/mmm", "property": "magnetic ground state among collinear orders", "method": {"name": "r²SCAN+U (U = 3 eV on Cu)", "program": "dft", "known_error": "It can choose the wrong order, or give one to a crystal that really has none, and on three antiferromagnets of divalent Cu in our tests, r²SCAN with a U made the strongest coupling 1.3 to 1.9 times the measured one. Its competing phases and elements may have used any of our builds. Put on one zero, their energies agreed within 0.13 meV per atom in nine of ten, but about one magnetic run in fifty ended in another state."}, "notes": ["The moments are spins alone, and a site's is that within a sphere whose radius is about 0.4 of its atom's shortest bond.", "A label such as Cu1 counts that element's sites, in the structure's order.", "The values with spin–orbit coupling rest on a further run, with no atom moved and the spins started along c. All the others leave it out.", "In our tests on ten oxides and oxychlorides of divalent Cu, the gap in r²SCAN with a U missed measured ones by 0.4 eV on average, and was from 1.0 too narrow to 0.4 too wide.", "Where Cu is beyond divalent, the gap and the moments can be false: r²SCAN with a U gave both to LaCuO₃, whose films are paramagnetic metals (Wang et al., arXiv:2504.07369, 2025)."], "caution": "Some of these results are doubtful; see the notes after them.", "structure": {"cell": {"a": 3.856, "c": 42.556}, "sites": [["Tl", "4e", 0, 0, 0.2766], ["Ba", "4e", 0, 0, 0.1556], ["Ca", "2a", 0, 0, 0], ["Ca", "4e", 0, 0, 0.0742], ["Cu", "4e", 0, 0, 0.3905], ["Cu", "4e", 0, 0, 0.4629], ["O", "4e", 0, 0, 0.2287], ["O", "4e", 0, 0, 0.3232], ["O", "8g", 0, 0.5, 0.037], ["O", "8g", 0, 0.5, 0.1106]], "relaxed_in": "r²SCAN+U (U = 3 eV on Cu)", "starting_structure": "a calculated one from the Materials Project"}, "values": {"magnetic_order": "antiferromagnetic", "kind_of_order_is_decided_in_this_method": true, "net_moment_μB_per_formula_unit": 0.0, "site_moments_μB": {"Cu1": [0.55, -0.55], "Cu2": [0.55, -0.55]}, "with_spin_orbit": {"sizes_of_spin_moments_μB": {"Cu": 0.55}}, "without_it_on_the_same_k_points": {"sizes_of_spin_moments_μB": {"Cu": 0.55}}, "list_of_orders": [{"order": "the ground state's order (spins opposed in all of the Cu1–Cu2 pairs at 3.09 Å, all of the Cu2–Cu2 pairs at 3.16 Å, all of the Cu1–Cu1 pairs at 3.85 Å and all of the Cu2–Cu2 pairs at 3.85 Å)", "energy_meV_per_magnetic_atom": -143}, {"order": "spins opposed in all of the Cu1–Cu2 pairs at 3.09 Å, none of the Cu2–Cu2 pairs at 3.16 Å, all of the Cu1–Cu1 pairs at 3.85 Å and all of the Cu2–Cu2 pairs at 3.85 Å", "energy_meV_per_magnetic_atom": -142}, {"order": "spins opposed in none of the Cu1–Cu2 pairs at 3.09 Å, all of the Cu2–Cu2 pairs at 3.16 Å, all of the Cu1–Cu1 pairs at 3.85 Å and all of the Cu2–Cu2 pairs at 3.85 Å", "energy_meV_per_magnetic_atom": -141}, {"order": "parallel spins (0.3 μB on Cu)", "energy_meV_per_magnetic_atom": 0}]}, "ground_state": {"method": "r²SCAN+U", "program": "dft", "energy_above_hull_meV_per_atom": 5}, "notes_on_the_results": {"notes": ["By their coarse meshes of k-points, the list's energies can be several meV off.", "Spins are opposed in all of the Cu1–Cu2 pairs at 3.08 Å and in all of the Cu2–Cu2 pairs at 3.15 Å. The pairs that O bridges at over 140° are Cu–O–Cu at 3.86 Å (177 to 180°), all opposed.", "This is the lowest state found from 19 collinear starts. The list's distances and energies, per Cu, are from rougher runs with fewer k-points, on the structure relaxed from parallel spins. With the two compared states relaxed and with the full k-points, this state lies 146 meV per Cu below parallel spins. The list leaves out further states, from −140 up.", "The electrons with a U may settle in several states, and this is the lowest that a search found in this cell.", "The ground state's band edges weren't searched for again with spin–orbit coupling, so its gap with that may be too wide."]}}